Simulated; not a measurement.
{"material": "amorphous Sn₅₈In₄₂ oxide", "nominal_atomic_percent": {"In": 15.05, "O": 64.16, "Sn": 20.79}, "how_its_cells_were_made": "The learned potential PET-MAD-S 1.6 cooled 6 melts of about 101 atoms (starting temperature 3300 to 4000 K) at 73 to 250 K/ps, with its pressure corrected to DFT's, to 45% of their starting temperature, and then to 300 K in a few ps. VASP, in r²SCAN+rVV10 without spin, then relaxed each glass's atoms and volume at 0 K. Springs kept the hot anions from pairing. So fast a quench leaves more disorder than a real glass has, and the composition may really crystallise or unmix.", "cell": "Number 2 of 6. One cell's values scatter about the glass's.", "atoms_in_the_cell": {"In": 14, "O": 63, "Sn": 21}, "structure": {"method": "A learned potential's quench, last relaxed in r²SCAN+rVV10 by our DFT code.", "cubic_cell_side_angstrom": 10.902, "positions_angstrom": {"In": [[10.44, 9.56, 5.94], [0.44, 7.65, 9.4], [2.81, 8.15, 7.13], [5.34, 7.66, 9.97], [10.23, 3.07, 6.86], [2.57, 4.94, 8.24], [3.83, 1.61, 0.85], [3.25, 7.82, 1.98], [10.83, 10.32, 0.7], [8.3, 7.84, 0.17], [6.67, 10.71, 0.63], [4.93, 10.7, 3.7], [4.82, 2.99, 6.03], [10.07, 2.24, 3.06]], "O": [[2.42, 10.17, 7.89], [5.86, 1.38, 1.74], [3.93, 1.79, 7.67], [4.01, 4.81, 6.79], [10.42, 1.13, 10.44], [8.21, 2.7, 6.25], [10.02, 9.23, 3.85], [2.98, 4.77, 3.95], [8.74, 10.08, 1.19], [10.09, 3.17, 8.98], [3.95, 8.79, 0.25], [7.31, 5.67, 7.05], [10.36, 6.24, 8.2], [6.85, 9.96, 5.02], [0.41, 0.73, 2.33], [4.86, 0.24, 10.22], [3.67, 3.49, 1.58], [7.6, 6.63, 9.41], [4.53, 8.9, 8.46], [9.37, 7.71, 6.01], [7.52, 6.41, 4.41], [2.96, 2.22, 5.23], [6.44, 0.29, 7.47], [6.35, 6.83, 0.79], [1.06, 9.07, 2.09], [6.01, 1.73, 4.54], [4.73, 7.65, 6.16], [4.22, 10.58, 5.75], [0.02, 2.36, 4.98], [8.41, 3.62, 3.68], [0.88, 3.62, 2.77], [0.71, 8.28, 7.06], [6.32, 4.45, 2.03], [1.97, 3.79, 9.83], [0.99, 1.69, 7.53], [0.01, 6.3, 4.07], [9.65, 4.9, 6.01], [2.37, 6.9, 8.83], [1.16, 4.47, 6.56], [9.07, 0.0, 6.88], [5.06, 5.55, 9.52], [4.75, 6.83, 3.33], [2.29, 6.76, 5.65], [7.53, 3.93, 10.3], [3.33, 9.2, 3.52], [6.3, 9.65, 2.44], [1.29, 10.64, 5.25], [1.49, 6.6, 1.91], [8.61, 2.31, 1.45], [6.19, 3.16, 7.79], [3.33, 0.76, 2.67], [8.45, 0.77, 3.75], [9.39, 8.81, 9.05], [3.66, 5.96, 0.91], [8.41, 7.68, 2.36], [2.32, 0.91, 10.46], [4.97, 2.87, 10.35], [7.56, 0.98, 9.73], [1.22, 9.38, 10.22], [6.93, 9.21, 10.13], [7.21, 8.65, 7.5], [5.76, 4.48, 4.89], [10.3, 7.48, 0.5]], "Sn": [[6.63, 6.45, 2.72], [8.02, 10.18, 8.55], [7.62, 0.91, 5.64], [2.3, 4.83, 2.01], [6.97, 2.64, 2.77], [8.84, 2.45, 10.38], [10.65, 7.51, 2.57], [5.59, 9.36, 6.62], [5.04, 4.6, 0.47], [6.76, 4.83, 8.73], [8.19, 9.65, 3.18], [0.18, 6.41, 6.07], [5.52, 1.63, 8.87], [2.56, 0.73, 6.56], [8.6, 7.16, 7.73], [4.16, 6.0, 5.12], [3.11, 10.0, 9.77], [7.8, 4.67, 5.32], [1.0, 2.12, 9.46], [1.57, 3.58, 4.75], [1.78, 10.52, 3.31]]}}, "density": {"method": "The volume that VASP's r²SCAN+rVV10 gave after the learned potential's quench.", "known_error": "It was 4% from the measured density (root mean square) in 45 oxide glasses and dense films.", "g_per_cm3": 6.55}, "thermal_conductivity": {"method": "Calculated by the harmonic theory of Allen and Feldman, in r²SCAN+rVV10 without spin, by our plane-wave PAW DFT code. That relaxed the cell's atoms again at its volume, to 0.003 eV/Å, and found its force constants by perturbation theory, at 500 eV and Γ. They were interpolated to 4×4×4 wavevectors, with the long-ranged forces of the Born charges. A mode's diffusivity sums its couplings to the others by the heat flux, and we gave that sum's delta function a Gaussian's standard deviation of 1.1 meV, which is four spacings of the lower half of the modes. The modes have Bose–Einstein statistics, and the structure is frozen at every temperature. Anharmonicity, the long free paths of sound waves, any electrons' heat and a film's interfaces are left out.", "known_error": "It usually reads low, and it failed its check on films. For about 55 bulk oxide glasses at room temperature, it gave a median 0.8 of the measured value, and 0.65 to 1.1 for eight in ten. About a quarter of those were measured as diffusivities, which we multiplied by our own heat capacities. For 19 oxide and nitride films the median was 0.8 too, but that range was 0.5 to 1.6, and it predicted the changes between one laboratory's films no better than assuming none. In–Zn and In–Ga–Zn oxides read 0.45 to 0.75, and no oxide of Hf or Zr could be checked. Other temperatures are nearly unchecked, and the cold values can be much lower still, as Si₃N₄'s was at 100 K.", "at_300_k_w_per_m_k": 0.761, "along_x_y_and_z_at_300_k_w_per_m_k": [0.763, 0.77, 0.751], "by_temperature_w_per_m_k": {"100 K": 0.422, "150 K": 0.558, "200 K": 0.651, "250 K": 0.716, "300 K": 0.761, "400 K": 0.816, "500 K": 0.846, "600 K": 0.864}}, "dielectric_response": {"method": "Perturbation theory in r²SCAN+rVV10 by our DFT code, on a shifted 2×2×2 mesh, with the ions' part from the harmonic modes at Γ. One soft mode can dominate that part in a cell.", "known_error": "These weren't themselves checked against measurements. In 356 oxide cells both constants were a median 2% above those of a method in VASP, whose static constant erred by about 25% against measured oxides. That one was 1.6 to 1.8 times too high for five of nine films with much La or Zr, and only 0.4 to 0.6 of the four highest measured constants, those of Nb₂O₅, SrTa₂O₆, LaLuO₃ and a bismuth borate.", "electronic_dielectric_constant": 4.32, "static_dielectric_constant": 14.5, "mean_born_charges_e": {"In": 3.33, "O": -2.08, "Sn": 4.02}}, "notes_on_the_results": {"remarks": ["2 of the 6 melts showed Bragg peaks at first, and ended amorphous only when cooled again, faster."]}, "run_times": ["r²SCAN+rVV10 relaxation, perturbation theory with a field and Allen–Feldman sums in our DFT code (98 atoms): 685 s on 16 vCPUs (AMD EPYC)."]}